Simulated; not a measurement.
{"formula": "Pb2In3PaTe6", "space_group": "C2/m", "property": "orbital make-up of the electronic states", "method": {"name": "r²SCAN+rVV10, with Löwdin's projections of the states", "program": "our DFT code", "known_error": "In our tests on 61 crystals, our DFT code and VASP agreed within 0.05 eV on a centre and 1 point on a share nine times in ten, but another choice of orbitals often changes a share by 10 to 60% of itself, and typically moves a centre by 0.1 eV, or by 0.3 for an early metal's d and 0.7 for a metal's p."}, "notes": ["Our DFT code projects the states on free atoms' orbitals, made orthogonal by Löwdin's method, and our own script averages over energy, so counts and shares are approximate.", "A shell's centre is the mean energy of the middle 80% of its filled states, over all its element's atoms, and its marks are the means around their 10% and 90% points. Its count includes its share of the bonds, so a formally empty shell has one too.", "In reality the 5f states of Pa are much changed by spin–orbit coupling and by correlation, which are left out, so their figures are only a rough guide.", "The shares of the highest filled and the lowest empty state are means over any states that are degenerate with them. Those within 0.3 eV can differ, since a flatter band nearby can outweigh that state.", "The rest of the states lies in shells that aren't named, such as most elements' outer s, or in no orbital, as between the atoms. Most metals' empty p shells aren't projected on, so their neighbours' counts and shares take in part of that weight.", "The d shell of Pa is wide enough to take in part of the neighbours' states, so its weight in the filled states can be too high.", "These states are calculated without spin–orbit coupling, which would split In 5p, Pb 6p and Te 5p.", "The remaining notes are on the crystal's structure and ground state.", "Few compounds of Pa have been made, so a missing competing phase is likelier than usual.", "Without spin–orbit coupling, the gap in r²SCAN+rVV10 of a compound of Pb, Bi or Po can be far wider than the real one, as it is in PbTe and Bi₂Te₃.", "With spin–orbit coupling a gap in r²SCAN+rVV10 is usually too narrow, so it needn't be nearer the real one than the gap without."], "structure": {"cell": {"a": 7.867, "b": 13.494, "c": 8.167, "beta": 108.29}, "sites": [["Pb", "4g", 0, 0.1661, 0], ["In", "2c", 0, 0, 0.5], ["In", "4h", 0, 0.3304, 0.5], ["Pa", "2b", 0, 0.5, 0], ["Te", "4i", 0.2703, 0, 0.2388], ["Te", "8j", 0.2314, 0.3444, 0.2297]], "relaxed_in": "r²SCAN+rVV10", "starting_structure": "a calculated one from the Alexandria database"}, "values": {"filled_shells": {"Pb 6s": {"electrons_per_atom": 2.0, "centre_eV": -7.98, "lower_mark_eV": -10.5, "upper_mark_eV": -2.4}, "Pb 6p": {"electrons_per_atom": 1.8, "centre_eV": null, "lower_mark_eV": null, "upper_mark_eV": -1.5}, "In 5s": {"electrons_per_atom": 1.8, "centre_eV": -3.61, "lower_mark_eV": -5.8, "upper_mark_eV": -0.6}, "In 5p": {"electrons_per_atom": 1.2, "centre_eV": null, "lower_mark_eV": null, "upper_mark_eV": -1.6}, "Pa 6d": {"electrons_per_atom": 2.9, "centre_eV": null, "lower_mark_eV": null, "upper_mark_eV": -0.8}, "Pa 5f": {"electrons_per_atom": 1.7, "centre_eV": -1.35, "lower_mark_eV": -3.2, "upper_mark_eV": -0.3}, "Te 5s": {"electrons_per_atom": 1.7, "centre_eV": -11.17, "lower_mark_eV": -11.8, "upper_mark_eV": -8.5}, "Te 5p": {"electrons_per_atom": 4.3, "centre_eV": -2.66, "lower_mark_eV": -4.9, "upper_mark_eV": -1.2}}, "shares_within_0.3_eV_of_the_valence_band_top_percent": {"Pa 5f": 35, "Te 5p": 27, "In 5s": 26, "Pa 6d": 4, "Te 5s": 3, "In 5p": 2, "Pb 6p": 1, "the rest": 1}, "shares_within_0.3_eV_of_the_conduction_band_bottom_percent": {"Pa 5f": 89, "Te 5p": 3, "Pb 6p": 3, "In 5p": 2, "the rest": 1}, "shares_of_the_highest_filled_state_percent": {"Pa 5f": 56, "In 5s": 20, "Te 5p": 19, "Te 5s": 4, "Pb 6p": 1, "In 5p": 1}, "shares_of_the_lowest_empty_state_percent": {"Pa 5f": 95, "Pb 6p": 2, "In 5p": 1, "Te 5s": 1, "the rest": 1}}, "ground_state": {"method": "r²SCAN+rVV10", "program": "our DFT code", "energy_above_hull_meV_per_atom": 33, "magnetic_order": "none"}, "notes_on_the_results": {"notes": ["Part of Pb 6p lies far down, among the s bands, which pull its lower mark down to −10.1 eV, and can pull its centre too, which comes out at −3.70 eV, so neither is given as a value.", "Part of In 5p lies far down, among the s bands, which pull its lower mark down to −11.3 eV, and can pull its centre too, which comes out at −4.29 eV, so neither is given as a value.", "Part of Pa 6d lies far down, among the s bands, which pull its lower mark down to −11.0 eV, and can pull its centre too, which comes out at −3.63 eV, so neither is given as a value.", "Energies are from the valence-band top, and states are counted down to −12 eV, or −17 for Pb 6s, Pb 6p, In 5s, In 5p, Pa 6d, Te 5s and Te 5p. A shell may have gaps between its marks, so its centre is a mean and needn't be a level. Weight in a distant band can pull a mark far out, and the centre too."]}, "run_times": {"this_property": ["Our DFT code, r²SCAN+rVV10 single point with density of states (12 atoms, 100 k-points, 567-point k-mesh for the density of states): 67 s on 16 vCPUs (Intel Xeon)."]}}